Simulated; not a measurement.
{"series": "Hf0.5Zr0.5O2 with 2 Al on cation sites, 2 X on cation sites and 2 anion vacancies, in a cell of 32 formula units, stress-free", "what_changes": "the element X", "about": "These values are gathered from the members' own records, and the series may have further members that aren't given here. A pair of members is compared in the methods that have both. The methods disagree on it if two put it in opposite orders, each by more than any stated margin, and it's otherwise too close to tell if one is within that margin. Signs are counted likewise. A percentage is null where the mean size is within the margin. Agreement between methods doesn't show that they're right.", "quantities": [{"quantity": "the monoclinic (P2₁/c) phase's energy over the polar phase's, in meV per formula unit"}, {"quantity": "the tetragonal (P4₂/nmc) phase's energy over the polar phase's, in meV per formula unit"}, {"quantity": "the polar phase's gap, in eV", "methods_and_checks": ["DFT, from structures that the learned potential PET-MAD proposed. Each semilocal functional has its own relaxations, and any other method is a single point on those of r²SCAN+rVV10. The gap counts a defect's level. The nearest checks against measurements follow. The HSE06 gap, against a film of Hf0.5Zr0.5O2: 6% too high on 1 value (mark 10%). This met our marks."], "agreement": {"margin": 0.03, "all methods": {"on_each_pair's_order": {"agree": 4, "disagree": 0, "too_close_to_tell": 2}}, "r²SCAN against r²SCAN+rVV10": {"on_each_pair's_order": {"agree": 4, "disagree": 0, "too_close_to_tell": 2}, "mean_difference": 0.0525, "mean_absolute_difference_as_percent_of_the_mean_size": 1.3}, "PBEsol against r²SCAN+rVV10": {"on_each_pair's_order": {"agree": 4, "disagree": 0, "too_close_to_tell": 2}, "mean_difference": -0.48, "mean_absolute_difference_as_percent_of_the_mean_size": 11.8}, "LDA against r²SCAN+rVV10": {"on_each_pair's_order": {"agree": 4, "disagree": 0, "too_close_to_tell": 2}, "mean_difference": -0.5, "mean_absolute_difference_as_percent_of_the_mean_size": 12.2}, "HSE06 against r²SCAN+rVV10": {"on_each_pair's_order": {"agree": 4, "disagree": 0, "too_close_to_tell": 2}, "mean_difference": 1.12, "mean_absolute_difference_as_percent_of_the_mean_size": 27.4}}}, {"quantity": "the barrier to uniform reversal across the cation planes, in meV per formula unit"}, {"quantity": "the barrier on the lowest free path found, in meV per formula unit"}, {"quantity": "the polarisation that reverses across the cation planes, in μC/cm²", "methods_and_checks": ["DFT, from structures that the learned potential PET-MAD proposed. Each semilocal functional has its own relaxations, and any other method is a single point on those of r²SCAN+rVV10. The nearest checks against measurements follow, for r²SCAN+rVV10. The polarisation by the tetragonal route, against spontaneous ones inferred from Y-doped HfO2 films: 12% off on 3 values (mark 20%). This met our marks. That polarisation, against √3 times the remanent one of (111) HfO2 films with Ce, Y or Zr: 2.1 times as large on 5 values (mark 20%); the changes are 46% off; 2 of 2 go the right way. This missed our marks. A remanent value counts only the part of a film that is polar and switches."]}]}